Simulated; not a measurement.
{"formula": "Pd2Al", "space_group": "Pnma", "property": "lattice thermal conductivity", "of": {"temperature_K": 300}, "method": {"name": "the phonons' Boltzmann equation with three-phonon, four-phonon and isotope scattering but none by electrons, and wave-like tunnelling between branches, on forces from r²SCAN", "program": "The DFT code, phono3py 4.13 and FourPhonon 1.3, with our own scripts for the force constants", "known_error": "In our test on six metals, against the lattice's part in published calculations that have the electrons' scattering, three came within 15% and three were about 2 to 4 times too high, and four carbides and nitrides that we checked for their high values were 4 to 9 times too high."}, "notes": ["The conductivity is a mean over directions, for the perfect lattice as it is at 0 K, whether or not that survives to this temperature.", "The force constants were fitted to the forces in 118 randomly displaced supercells, without the long-range forces of Born charges, which need a gap.", "In r²SCAN the crystal has no gap, or one of under 0.1 eV. Heat that electrons carry, which is most of a good metal's, is left out, and so is their scattering of phonons. In our test, InAs, InSb and black phosphorus, whose calculated gaps are under 0.1 eV, came within 13% of their measured conductivities. Cu, TiC and θ-TaN came within 15% of the lattice's part in published calculations that have that scattering, but W was 4 times as high. Al was about 2 to 3.5 times as high as published even without it. TiN, HfN, TaC and NbC, which were checked for their high values, were 4 to 9 times as high as published lattice parts.", "The strongest bonds set the cubic forces' share, which says little of a loosely held atom.", "The carriers' medians are weighted by the heat that each mode carries, and that of the free path needn't be the product of the other two. These medians follow whichever modes still carry the heat, so more scattering can raise them.", "Branches are counted from the lowest at each wavevector.", "The phonons' mesh has 693 wavevectors, and a listed mode's share of the heat is that of all its equivalent wavevectors together. The modes nearest Γ also stand for the longer waves that the mesh misses, so their shares, and those of the lowest frequencies, depend on the mesh.", "Tunnelling between branches is in the conductivity, and is left out of the shares of the heat and of the medians. Tunnelling isn't calculated again for any figure in grains, with one isotope or without four-phonon scattering.", "The grains' walls are taken to scatter every phonon.", "The heat capacity and the diffusivity too are the vibrations' alone.", "The supercells' electrons are smeared by 0.2 eV, which weakens any anomaly that comes from the Fermi surface.", "Wavevectors q are in the reciprocal axes of the conventional cell."], "caution": "The crystal's structure or ground state is in some doubt; see the notes after the results.", "values": {"conductivity_W_per_m_K": 3.5, "conductivity_by_axis_W_per_m_K": {"a": 3.2, "b": 3.8, "c": 3.4}, "isotopically_pure_conductivity_W_per_m_K": 3.5, "conductivity_in_100_nm_grains_W_per_m_K": 2.7, "lattice_thermal_diffusivity_mm2_per_s": 1.3, "isochoric_heat_capacity_MJ_per_m3_K": 2.69, "heat_carriers": {"median_free_path_nm": 17, "median_speed_km_per_s": 2.3, "median_lifetime_ps": 5.8, "percent_of_heat_capacity_that_carries_half_the_heat": 1.2}, "frequency_below_which_heat_is_carried_cm-1": {"50%": 60, "90%": 139}, "percent_of_heat_by_frequency_cm-1": {"0 to 40": 28, "40 to 60": 23, "60 to 80": 13, "80 to 100": 12, "100 to 120": 9, "120 to 140": 6, "140 to 160": 4, "160 to 180": 3, "over 180": 3}, "percent_of_heat_by_branch": {"1": 17, "2": 17, "3": 26, "4": 5, "5": 7, "6": 2, "7 to 36": 25}, "modes_that_carry_the_most_heat": [{"branch": 3, "at": "q = (0, 1/11, 0)", "equivalent_wavevectors": 2, "frequency_cm-1": 38, "speed_km_per_s": 5.0, "lifetime_ps": 40, "percent_of_heat": 4.3}, {"branch": 3, "at": "q = (0, 0, 1/7)", "equivalent_wavevectors": 2, "frequency_cm-1": 32, "speed_km_per_s": 5.1, "lifetime_ps": 38, "percent_of_heat": 3.3}, {"branch": 3, "at": "q = (1/9, 1/11, 1/7)", "equivalent_wavevectors": 8, "frequency_cm-1": 60, "speed_km_per_s": 4.7, "lifetime_ps": 11, "percent_of_heat": 3.0}, {"branch": 3, "at": "q = (0, 1/11, 1/7)", "equivalent_wavevectors": 4, "frequency_cm-1": 50, "speed_km_per_s": 5.0, "lifetime_ps": 18, "percent_of_heat": 3.0}, {"branch": 3, "at": "q = (1/9, 0, 0)", "equivalent_wavevectors": 2, "frequency_cm-1": 34, "speed_km_per_s": 4.8, "lifetime_ps": 29, "percent_of_heat": 2.6}, {"branch": 3, "at": "q = (1/9, 0, 1/7)", "equivalent_wavevectors": 4, "frequency_cm-1": 44, "speed_km_per_s": 4.6, "lifetime_ps": 18, "percent_of_heat": 2.5}, {"branch": 3, "at": "q = (1/9, 1/11, 0)", "equivalent_wavevectors": 4, "frequency_cm-1": 53, "speed_km_per_s": 5.0, "lifetime_ps": 14, "percent_of_heat": 2.4}, {"branch": 1, "at": "q = (1/9, 0, 1/7)", "equivalent_wavevectors": 4, "frequency_cm-1": 24, "speed_km_per_s": 2.6, "lifetime_ps": 29, "percent_of_heat": 1.3}], "heat_capacity_weighted_anharmonic_linewidth_percent_of_frequency": 2.1, "cubic_forces_at_classical_thermal_displacements_percent_of_harmonic": 19, "four_phonon_percent_of_heat_carrying_phonons_scattering": 9, "tunnelling_percent_of_conductivity": 6}, "structure": {"cell": {"a": 5.422, "b": 4.068, "c": 7.8}, "sites": [["Pd", "4c", 0.0425, 0.25, 0.2114], ["Pd", "4c", 0.1647, 0.25, 0.5667], ["Al", "4c", 0.1949, 0.25, 0.8951]], "relaxed_in": "r²SCAN", "starting_structure": "a calculated one from the Materials Project"}, "ground_state": {"method": "r²SCAN", "program": "dft", "energy_above_hull_meV_per_atom": 0, "magnetic_order": "none"}, "notes_on_the_results": {"notes": ["The conductivity would be 10% higher without four-phonon scattering, and 1% lower in the relaxation-time approximation.", "Our own correction for the longest sound waves, which phono3py's mesh samples poorly, gives 12% of the conductivity.", "A separate calculation of its harmonic spectrum, by frozen waves, found no imaginary mode at its own wavevectors.", "The remaining notes are on the crystal's structure and ground state.", "Learned potentials relaxed some other structures of this formula and put them higher, and DFT didn't calculate them, so one may still be lower."]}, "run_times": {"this_property": ["Drawing of randomly displaced supercells: 2 s on 4 vCPUs (AMD EPYC).", "r²SCAN single point, 122 runs: from 18 s (36 atoms, 30 k-points) to 1.7 min (60 atoms, 4×4×4 k-mesh) on 16 vCPUs (AMD EPYC), summing to 77 min.", "phono3py and FourPhonon, phonon Boltzmann transport with three-phonon scattering and randomly sampled four-phonon processes, after a fit of force constants to given forces (12 atoms, 693 three-phonon q-points): 2.6 min on 16 vCPUs (Intel Xeon).", "Together these used 21 vCPU-hours."]}}